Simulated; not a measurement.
{"formula": "MgZr8", "space_group": "I4/mmm", "property": "relaxed structure and formation energy", "method": {"name": "r²SCAN", "program": "dft", "known_error": "On alloys and other crystals with few anions or none in our tests, it missed measured formation enthalpies by 0.05 eV per atom and volumes by 1.5% on average. Its competing phases and elements may have used any of our builds. Put on one zero, their energies agreed within 0.13 meV per atom in nine of ten, but about one magnetic run in fifty ended in another state."}, "notes": ["A learned potential took the relaxation's first steps, and DFT finished it. No distortion of lower symmetry was looked for, except any that an order of spins or orbitals brings, so the crystal may be unstable against one.", "The hull is built from a list of measured and predicted phases of these elements, in the same method. Most of those were relaxed by a learned potential and then loosely by DFT, which in a few left the potential's cell as it was.", "In our tests the cohesive energies of 22 transition metals missed by 0.4 eV per atom on average, and a compound carries its elements' errors in proportion.", "The states at the Fermi level are averaged over about 0.1 eV.", "A label such as Zr1 counts that element's sites, in the structure's order.", "The formation energy is relative to hcp Mg and ω-Zr (lower in r²SCAN than its usual form).", "Our list of phases has no other structure of this formula, so none was compared."], "values": {"formation_energy_eV_per_atom": 0.053, "energy_above_hull_meV_per_atom": 58, "cohesive_energy_eV_per_atom": 5.2, "band_gap_eV": 0.0, "states_at_fermi_level_per_eV_per_atom": 0.99, "unenhanced_sommerfeld_coefficient_mJ_per_K2_per_mol_of_atoms": 2.34, "density_g_per_cm3": 6.01, "volume_Å3_per_atom": 23.16, "magnetic_order": "none", "dimensions_of_bonding": 3, "is_polar": false, "nearest_neighbours_Å": {"Zr–Zr": 3.12, "Mg–Zr": 3.2}, "neighbours": {"Mg": "12 Zr (8 at 3.20 and 4 at 3.28 Å) [cuboctahedron]", "Zr1": "10 Zr at 3.12 to 3.32 Å and 2 Mg at 3.20 Å [cuboctahedron]", "Zr2": "11 Zr at 3.15 to 3.23 Å and 1 Mg at 3.28 Å [cuboctahedron]"}, "lowest_mixture_of_other_formulas": [{"formula": "Zr", "share_of_atoms": 0.778}, {"formula": "MgZr", "space_group": "P4/nmm", "share_of_atoms": 0.222, "formation_energy_eV_per_atom": -0.023, "structure_is_from": "OQMD"}], "energy_above_that_mixture_meV_per_atom": 58}, "structure": {"cell": {"a": 9.779, "c": 4.36}, "sites": [["Mg", "2a", 0, 0, 0], ["Zr", "8h", 0.3305, 0.3305, 0], ["Zr", "8i", 0.3352, 0, 0]], "relaxed_in": "r²SCAN", "before_relaxation": {"source": "a calculated one from the Alexandria database", "space_group": "I4/mmm", "cell": {"a": 9.786, "c": 4.335}, "sites": [["Mg", "2a", 0, 0, 0], ["Zr", "8h", 0.3308, 0.3308, 0], ["Zr", "8i", 0.3343, 0, 0]]}}, "notes_on_the_results": {"notes": ["The relaxed crystal is itself among the listed phases, one from Alexandria.", "No lower state came from starting with parallel or opposed spins."]}, "run_times": {"relaxation_and_ground_state": ["The learned potential PET-MAD, first guess at the structure, which DFT may not use (9 atoms): 12 s on 4 vCPUs (AMD EPYC).", "r²SCAN single point, 12 runs: from 5 s (9 atoms, 160 k-points, light settings) to 48 s (18 atoms, 80 k-points, spin-polarised, light settings) on 4 vCPUs, summing to 3.8 min.", "r²SCAN single point, 6 runs (spin-polarised, light settings): from 8 s (18 atoms, 80 k-points) to 27 s (9 atoms, 160 k-points) on 16 vCPUs, summing to 93 s.", "r²SCAN relaxation (9 atoms, 180 k-points, 6 steps): 12 s on 4 vCPUs (AMD EPYC).", "r²SCAN single point with band energies (9 atoms, 192 k-points, bands at 129 k-points): 11 s on 16 vCPUs (AMD EPYC).", "Together these used 45 vCPU-minutes."]}}